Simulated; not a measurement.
{"formula": "Na6CaI8", "space_group": "Fm-3m", "property": "phonon spectrum", "method": {"name": "harmonic phonons by finite displacements in r²SCAN+rVV10", "program": "The DFT code for the forces and phonopy 4.13 for the interpolation, with our own scripts for the force constants and sums", "known_error": "In our tests of r²SCAN on insulators without moments, the highest optical frequency at Γ, without any longitudinal shift, was typically 1.3% from the measured one (91 crystals) and the entropy at 298 K 1.2% (62), with nine in ten within about 6 and 4%, but one soft polar mode was 30% too low."}, "notes": ["The force constants are from frozen waves at 3 distinct wavevectors, on a superlattice that is at least 18 Å across.", "The LO–TO splitting is from Born charges and ε∞ found by perturbation theory with r²SCAN.", "The optical frequencies at Γ are without the shift of the longitudinal modes.", "The sums over the modes are given whether or not the crystal survives to each temperature, and leave out anharmonicity and thermal expansion.", "An instability between the calculated wavevectors could be missed, as could a weak one to a uniform strain.", "The Debye temperature is that of a Debye spectrum with the same mean frequency, and can lie far from the usual one, which rests on the sound waves.", "The dispersion's lines are in the reciprocal axes of the conventional cell, and run from Γ up to the wave that doubles the primitive cell. A point with * is interpolated, which is least sure for the lowest branches, and can make a real mode imaginary. At ζ = 0 the longitudinal modes have their shift for that direction.", "The values leave out spin–orbit coupling.", "The remaining notes are on the crystal's structure and ground state.", "The gap of a halide in r²SCAN+rVV10 is typically 25 to 35% too narrow, by our tests.", "With spin–orbit coupling a gap in r²SCAN+rVV10 is usually too narrow, so it needn't be nearer the real one than the gap without."], "structure": {"cell": {"a": 12.767}, "sites": [["Na", "24d", 0, 0.25, 0.25], ["Ca", "4a", 0, 0, 0], ["I", "8c", 0.25, 0.25, 0.25], ["I", "24e", 0.2459, 0, 0]], "relaxed_in": "r²SCAN+rVV10", "starting_structure": "a calculated one from the Alexandria database"}, "values": {"has_imaginary_modes": false, "highest_frequency_cm-1": 205, "optical_frequencies_at_gamma_cm-1": [41, 41, 41, 43, 43, 43, 58, 58, 58, 58, 58, 58, 63, 63, 63, 69, 69, 84, 84, 84, 89, 120, 120, 120, 123, 123, 129, 129, 129, 134, 134, 134, 137, 137, 137, 140, 140, 140, 179, 196, 196, 196], "highest_longitudinal_frequency_at_gamma_cm-1": 205, "frequencies_at_zone_boundary_cm-1": {"X": [29, 29, 31, 31, 44, 47, 47, 47, 54, 54, 58, 58, 58, 60, 60, 68, 69, 69, 75, 75, 77, 77, 78, 85, 119, 122, 128, 128, 130, 130, 134, 134, 134, 136, 136, 136, 138, 138, 142, 147, 160, 163, 181, 185, 185], "L": [31, 31, 43, 43, 44, 46, 47, 47, 54, 56, 56, 60, 61, 62, 62, 65, 69, 69, 69, 70, 70, 73, 73, 87, 123, 125, 125, 127, 127, 130, 130, 131, 131, 132, 137, 138, 138, 142, 142, 151, 155, 173, 182, 182, 203]}, "dispersion_cm-1": {"(ζ, 0, 0)": {"ζ = 0": [0, 0, 0, 41, 41, 41, 43, 43, 43, 58, 58, 58, 58, 58, 58, 63, 63, 63, 69, 69, 84, 84, 84, 89, 120, 120, 120, 123, 123, 129, 129, 134, 134, 134, 137, 137, 137, 137, 140, 140, 172, 179, 196, 196, 205], "ζ = 1/2*": [18, 18, 35, 38, 38, 46, 46, 53, 54, 54, 55, 56, 58, 58, 58, 64, 64, 68, 69, 76, 79, 79, 80, 87, 120, 123, 124, 124, 128, 130, 130, 134, 134, 135, 136, 136, 136, 140, 140, 142, 168, 171, 191, 191, 196], "ζ = 1": [29, 29, 31, 31, 44, 47, 47, 47, 54, 54, 58, 58, 58, 60, 60, 68, 69, 69, 75, 75, 77, 77, 78, 85, 119, 122, 128, 128, 130, 130, 134, 134, 134, 136, 136, 136, 138, 138, 142, 147, 160, 163, 181, 185, 185]}, "(ζ, ζ, 0)": {"ζ = 0": [0, 0, 0, 41, 41, 41, 43, 43, 43, 58, 58, 58, 58, 58, 58, 63, 63, 63, 69, 69, 84, 84, 84, 89, 120, 120, 120, 123, 123, 129, 129, 134, 134, 134, 137, 137, 137, 137, 140, 140, 172, 179, 196, 196, 205], "ζ = 1/2*": [26, 31, 40, 40, 43, 45, 49, 52, 52, 53, 56, 57, 58, 59, 62, 65, 68, 69, 73, 74, 74, 74, 75, 87, 122, 124, 125, 125, 125, 129, 130, 131, 134, 135, 135, 135, 139, 142, 142, 145, 163, 168, 183, 188, 197], "ζ = 1": [29, 29, 31, 31, 44, 47, 47, 47, 54, 54, 58, 58, 58, 60, 60, 68, 69, 69, 75, 75, 77, 77, 78, 85, 119, 122, 128, 128, 130, 130, 134, 134, 134, 136, 136, 136, 138, 138, 142, 147, 160, 163, 181, 185, 185]}, "(ζ, ζ, ζ)": {"ζ = 0": [0, 0, 0, 41, 41, 41, 43, 43, 43, 58, 58, 58, 58, 58, 58, 63, 63, 63, 69, 69, 84, 84, 84, 89, 120, 120, 120, 123, 123, 129, 129, 134, 134, 134, 137, 137, 137, 137, 140, 140, 172, 179, 196, 196, 205], "ζ = 1/4*": [19, 19, 29, 43, 43, 43, 47, 47, 48, 55, 55, 56, 57, 57, 61, 65, 65, 65, 71, 71, 78, 79, 79, 88, 121, 122, 122, 125, 125, 128, 128, 133, 135, 135, 136, 136, 137, 140, 141, 141, 170, 174, 190, 190, 204], "ζ = 1/2": [31, 31, 43, 43, 44, 46, 47, 47, 54, 56, 56, 60, 61, 62, 62, 65, 69, 69, 69, 70, 70, 73, 73, 87, 123, 125, 125, 127, 127, 130, 130, 131, 131, 132, 137, 138, 138, 142, 142, 151, 155, 173, 182, 182, 203]}}, "density_of_states": {"bin_width_cm-1": 20, "percent_of_modes": [1, 7, 22, 21, 3, 0, 30, 6, 3, 6, 1]}, "mean_frequency_cm-1": 98, "mean_frequency_by_element_cm-1": {"Na": 131, "Ca": 163, "I": 65}, "debye_temperature_of_the_mean_frequency_K": 187, "widest_gap_cm-1": 30, "branch_groups": [{"branches": 24, "range_cm-1": [0, 89], "kinetic_energy_percent": {"I": 92}}, {"branches": 21, "range_cm-1": [119, 205], "kinetic_energy_percent": {"Na": 78, "Ca": 13}}], "zero_point_energy_meV_per_atom": 18.2, "vibrational_free_energy_meV_per_atom": {"50 K": 16, "100 K": 8, "200 K": -24, "298 K": -67, "600 K": -245, "1000 K": -542}, "vibrational_entropy_J_per_K_mol_atoms": {"50 K": 9.8, "100 K": 22.1, "200 K": 37.7, "298 K": 47.3, "600 K": 64.6, "1000 K": 77.3}, "isochoric_heat_capacity_J_per_K_mol_atoms": {"50 K": 14.0, "100 K": 20.8, "200 K": 23.7, "298 K": 24.4, "600 K": 24.8, "1000 K": 24.9}, "isochoric_specific_heat_at_298_K_J_per_g_K": 0.307, "mean_on_site_force_constant_N_per_m": {"Na": 24, "Ca": 68, "I": 37}, "rms_displacement_along_one_axis_at_298_K_Å": {"Na": 0.177, "Ca": 0.15, "I": 0.152}, "rms_displacement_along_one_axis_at_0_K_Å": {"Na": 0.079, "Ca": 0.058, "I": 0.049}}, "ground_state": {"method": "r²SCAN+rVV10", "program": "dft", "energy_above_hull_meV_per_atom": 1, "magnetic_order": "none"}, "notes_on_the_results": {"notes": ["The zone's boundary is listed only where a wave doubles the cell. The softest mode there has 83% of its kinetic energy on I and 17% on Na, and moves the atoms mostly across the wavevector."]}, "run_times": {"this_property": ["r²SCAN+rVV10 single point (15 atoms, 32 k-points): 23 s on 4 vCPUs (Intel Xeon).", "r²SCAN+rVV10 single point, 17 runs: from 9 s (15 atoms, 32 k-points) to 57 s (30 atoms, 16 k-points) on 16 vCPUs, summing to 7.6 min.", "r²SCAN DFPT permittivity and Born charges with their ground state (15 atoms, 16 k-points, further k-points of its own for the field's response): 33 s on 4 vCPUs (Intel Xeon).", "phonopy, phonon spectrum and thermal properties from given force constants (15 atoms): 4 s on 4 vCPUs (Intel Xeon).", "phonopy, phonon density of states from given force constants (15 atoms): 3 s on 4 vCPUs (Intel Xeon).", "phonopy, phonon dispersion from given force constants (15 atoms): 2 s on 4 vCPUs (Intel Xeon).", "Together these used 2.1 vCPU-hours."]}}